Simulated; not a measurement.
{"material": "amorphous Al₅₀Ti₃₂Ta₁₈ oxide", "family": "amorphous high-κ oxides", "design": {"base": "Al", "second": "Ta", "second_percent": 18, "third": "Ti", "third_percent": 32, "fourth": null, "fourth_percent": 0, "nitrogen": 0}, "nominal_atomic_percent": {"Al": 17.61, "O": 64.79, "Ta": 6.34, "Ti": 11.27}, "method": "One cell of this glass, which learned potentials quenched from the melt and DFT then relaxed. One cell's values scatter about the glass's. Springs kept the hot anions from pairing. So fast a quench leaves more disorder than a real glass has, and the composition may really crystallise or unmix. VASP then calculated the cells in r²SCAN+rVV10 at one k-point, without spin. A cell counts as relaxed if no force is over 0.15 eV/Å. A learned potential proposes how the ions follow a strain or a field, and directions in which it slides are pinned. That can leave one cell's modulus a fifth too high. The moduli are Voigt's averages, an upper bound. Neighbours are counted within 1.32 times the cation's usual distance to its three nearest anions, and their means are over the cations. The mean bond length averages each kind of bond's median. The formation energy is from the elements' crystals and molecules, whose runs had their own cutoff and k-meshes, with no correction. The electrons' responses are plain r²SCAN's. The spectrum is of independent electrons on a finer mesh, with the empty bands raised by HSE06's shift. Tauc's line is fitted where α is 30,000 to 200,000 per cm, and no gap is given where it ends well below the cells' lowest transitions. The index is at 633 nm, from ε∞ in a finite field, with that spectrum's dispersion.", "check_against_measurements": {"summary": "Against measurements on dense films and bulk glasses of oxides and oxynitrides, this method's mean error, and its root-mean-square error in a change, were: density 1% low and 5% (45 cases); Young's modulus 18% low and 21% (29 cases); index 1% high and 3% (34 cases); dielectric constant κ 3% low and 37% (76 cases); Tauc gap 13% low and 23% (31 cases, and 1 with no value). Over amorphous materials of all sorts, they were 1% high and 2% for 50 bond lengths, and 1% high and 13% for 53 coordination numbers. No formation energy or thermal conductivity was compared.", "properties": {"density": {"bar": "met", "least_change_taken_as_resolved": "12%"}, "Young's modulus": {"bar": "missed, with an error in a change of 21% (23% among films), against a bar of 11% and 64% for predicting no change", "least_change_taken_as_resolved": "26%"}, "refractive index": {"bar": "missed, with an error in a change of 4.1% among films, against a bar of 3.5% and 19% for predicting no change", "least_change_taken_as_resolved": "7%"}, "dielectric constant κ": {"bar": "missed, with an error in a change of 37% (45% among films), against a bar of 15% and 90% for predicting no change", "least_change_taken_as_resolved": "57%"}, "Tauc gap": {"bar": "missed, with an error in a change of 23%, against a bar of 9% and 39% for predicting no change", "least_change_taken_as_resolved": "26%"}, "mean bond length": {"bar": "missed, with an error in a change of 2.7% among films, against a bar of 2% and 22% for predicting no change", "least_change_taken_as_resolved": "4%"}, "mean coordination number": {"bar": "missed, with an error in a change of 13% (15% among films), against a bar of 10% and 69% for predicting no change", "least_change_taken_as_resolved": "17%"}}}, "atoms_in_the_cell": {"Al": 18, "O": 64, "Ta": 6, "Ti": 11}, "density_g_per_cm3": 4.551, "youngs_modulus_gpa": 139.599, "mean_coordination": 5.086, "mean_bond_length_angstrom": 1.889, "formation_energy_ev_per_atom": -3.201, "static_dielectric_constant": 14.645, "refractive_index": 1.991, "tauc_gap_ev": 4.294, "bulk_modulus_gpa": 118.39, "shear_modulus_gpa": 53.549, "electronic_dielectric_constant": 3.816, "hse06_gap_between_levels_at_gamma_ev": 4.507, "failures": [], "structure_from_the_learned_potential": {"cubic_cell_side_angstrom": 10.486, "positions_angstrom": {"Al": [[0.717, 0.349, 6.278], [3.712, 5.799, 1.139], [6.303, 2.531, 6.238], [0.671, 3.358, 1.643], [9.312, 2.451, 5.84], [1.302, 6.106, 3.15], [8.115, 4.139, 3.077], [7.902, 9.861, 1.899], [7.204, 1.638, 3.412], [5.779, 3.409, 1.008], [7.524, 3.29, 8.655], [2.305, 0.791, 3.247], [3.235, 1.889, 5.617], [10.322, 6.373, 8.38], [10.209, 0.872, 3.319], [6.399, 5.817, 9.386], [3.353, 3.823, 3.223], [6.01, 9.942, 4.799]], "O": [[7.824, 7.031, 0.195], [6.281, 0.25, 2.573], [5.314, 9.38, 6.385], [0.601, 7.734, 3.806], [9.817, 5.516, 9.893], [7.514, 5.434, 1.931], [2.911, 6.773, 2.531], [10.151, 1.101, 5.032], [3.392, 0.178, 1.998], [9.791, 4.17, 6.033], [10.347, 9.193, 6.056], [3.219, 2.81, 9.152], [0.621, 4.727, 8.09], [8.364, 2.772, 4.265], [8.308, 5.431, 4.316], [8.645, 0.761, 2.649], [5.407, 6.452, 3.215], [3.83, 0.891, 7.161], [6.23, 1.255, 4.944], [0.914, 3.027, 10.356], [7.219, 10.021, 0.227], [0.894, 10.063, 2.908], [2.606, 8.215, 5.492], [6.549, 4.108, 10.045], [8.028, 9.536, 7.836], [6.554, 7.717, 8.874], [0.177, 6.608, 1.781], [2.275, 0.387, 5.167], [4.73, 6.817, 5.763], [1.272, 5.768, 4.987], [3.811, 8.279, 7.981], [9.42, 9.075, 1.168], [8.702, 2.344, 9.546], [9.572, 4.086, 1.924], [5.239, 5.806, 7.968], [4.735, 8.985, 3.969], [2.54, 5.467, 10.35], [1.729, 10.033, 7.643], [4.291, 4.174, 1.743], [10.484, 1.675, 7.362], [7.795, 5.051, 8.136], [7.945, 2.572, 6.915], [2.883, 4.789, 7.347], [6.775, 3.042, 2.411], [1.786, 2.889, 5.831], [1.761, 4.427, 2.58], [9.666, 6.751, 6.641], [5.25, 6.217, 0.346], [5.218, 8.556, 1.257], [0.937, 1.944, 2.629], [1.539, 8.657, 0.279], [5.25, 1.829, 0.341], [6.412, 4.416, 5.936], [4.347, 10.305, 9.722], [6.015, 2.284, 8.146], [1.256, 7.418, 7.96], [7.501, 8.327, 2.653], [7.255, 7.189, 6.339], [7.714, 9.51, 5.017], [9.737, 7.969, 9.134], [4.539, 2.979, 6.122], [3.706, 4.922, 4.551], [3.399, 2.164, 3.794], [10.34, 10.464, 9.518]], "Ta": [[4.491, 4.933, 6.315], [6.449, 7.075, 1.807], [8.137, 5.449, 6.143], [4.482, 1.511, 8.906], [4.954, 10.382, 1.118], [8.039, 8.754, 9.579]], "Ti": [[0.505, 8.587, 1.806], [0.87, 7.631, 5.59], [8.512, 8.658, 6.31], [1.167, 4.443, 6.279], [0.969, 8.914, 9.046], [4.066, 7.366, 4.064], [10.292, 1.739, 9.198], [9.226, 5.777, 0.985], [3.342, 9.484, 6.76], [2.041, 4.254, 9.221], [5.429, 7.704, 7.339]]}}, "structure_relaxed_by_dft": {"cubic_cell_side_angstrom": 10.444, "positions_angstrom": {"Al": [[0.727, 0.338, 6.278], [3.623, 5.767, 1.146], [6.303, 2.562, 6.248], [0.676, 3.327, 1.638], [9.313, 2.462, 5.799], [1.283, 6.077, 3.134], [8.087, 4.09, 3.021], [7.87, 9.779, 1.962], [7.196, 1.621, 3.433], [5.852, 3.505, 0.974], [7.605, 3.417, 8.579], [2.344, 0.787, 3.242], [3.26, 1.878, 5.636], [9.948, 6.065, 8.281], [10.206, 0.84, 3.307], [6.332, 6.023, 9.492], [3.384, 3.815, 3.229], [5.964, 9.947, 4.688]], "O": [[7.747, 7.006, 0.193], [6.271, 0.181, 2.716], [5.292, 9.368, 6.331], [0.583, 7.745, 3.771], [9.943, 5.41, 9.972], [7.378, 5.325, 1.852], [2.879, 6.764, 2.523], [10.128, 1.089, 5.019], [3.434, 0.254, 1.962], [9.825, 4.17, 5.851], [10.305, 9.165, 6.101], [3.211, 2.855, 9.135], [0.532, 4.552, 8.006], [8.325, 2.777, 4.26], [8.336, 5.467, 4.144], [8.64, 0.745, 2.642], [5.376, 6.433, 3.302], [3.807, 0.896, 7.173], [6.207, 1.293, 4.972], [0.876, 2.877, 10.336], [7.147, 10.017, 0.318], [0.937, 10.017, 2.834], [2.575, 8.179, 5.525], [6.631, 4.255, 9.939], [7.9, 9.584, 7.755], [6.536, 7.82, 8.869], [0.145, 6.566, 1.807], [2.287, 0.372, 5.165], [4.7, 6.812, 5.791], [1.304, 5.767, 4.933], [3.819, 8.239, 7.971], [9.345, 8.992, 1.131], [8.664, 2.354, 9.515], [9.536, 4.056, 1.919], [5.349, 5.807, 7.975], [4.634, 8.962, 3.97], [2.447, 5.396, 10.344], [1.68, 9.942, 7.682], [4.325, 4.186, 1.749], [10.418, 1.625, 7.385], [8.24, 5.106, 8.02], [7.967, 2.647, 6.889], [2.854, 4.836, 7.368], [6.776, 2.974, 2.375], [1.795, 2.829, 5.898], [1.789, 4.408, 2.547], [9.623, 6.741, 6.435], [5.145, 6.259, 0.395], [5.217, 8.552, 1.322], [0.964, 1.945, 2.663], [1.414, 8.544, 0.176], [5.309, 1.905, 0.322], [6.423, 4.446, 5.942], [4.402, 10.311, 9.672], [6.045, 2.394, 8.137], [1.156, 7.173, 7.903], [7.52, 8.227, 2.702], [7.223, 7.17, 6.295], [7.676, 9.506, 4.965], [9.539, 7.744, 8.926], [4.533, 3.002, 6.169], [3.695, 4.892, 4.584], [3.421, 2.163, 3.82], [9.882, 10.204, 9.384]], "Ta": [[4.475, 4.955, 6.371], [6.388, 7.037, 1.875], [8.14, 5.442, 5.964], [4.517, 1.593, 8.886], [5.002, 10.375, 1.084], [8.119, 8.879, 9.54]], "Ti": [[0.501, 8.526, 1.761], [0.822, 7.586, 5.538], [8.446, 8.663, 6.28], [1.221, 4.424, 6.238], [0.86, 8.654, 8.861], [3.987, 7.348, 4.107], [10.163, 1.577, 9.189], [9.15, 5.758, 0.99], [3.339, 9.451, 6.769], [1.914, 4.191, 9.215], [5.476, 7.75, 7.314]]}}, "run_times": ["melt and quench on the learned potential PET-MAD-S 1.6 (with VASP's single points, to correct its pressure), 6 runs (99 to 102 atoms): 6,224 to 8,237 s each on 4 vCPUs (AMD EPYC).", "r²SCAN+rVV10 relaxation in VASP, 6 runs (99 to 102 atoms): 401 to 1,193 s each on 16 vCPUs (AMD EPYC, Intel Xeon).", "r²SCAN response to a field in VASP, 4 runs (99 to 102 atoms): 717 to 2,017 s each on 16 vCPUs (AMD EPYC, Intel Xeon).", "r²SCAN+rVV10 force constants in VASP, 4 runs (99 to 102 atoms): 424 to 1,186 s each on 16 vCPUs (AMD EPYC, Intel Xeon).", "r²SCAN+rVV10 elastic constants in VASP, 6 runs (99 to 102 atoms): 927 to 1,383 s each on 16 vCPUs (AMD EPYC, Intel Xeon).", "HSE06 levels in VASP, 4 runs (99 to 102 atoms): 149 to 311 s each on 16 vCPUs (AMD EPYC, Intel Xeon).", "r²SCAN optical spectrum in VASP, 4 runs (99 to 102 atoms): 432 to 705 s each on 16 vCPUs (AMD EPYC, Intel Xeon)."]}